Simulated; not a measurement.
{"formula": "B2S2O9", "space_group": "C2", "property": "piezoelectric response", "method": {"name": "r²SCAN+rVV10, from the Berry phases and stresses of strained cells, the Born charges and the vibrations at Γ, at 0 K, with the response to a field in r²SCAN", "program": "dft", "known_error": "In our tests of r²SCAN on three crystals like wurtzite, d₃₃ was 2 to 20% from the measured one, and a soft crystal's coefficients, or those whose electrons' and atoms' parts largely cancel, can be much further off."}, "notes": ["The coefficients are the independent ones of one domain, in Voigt's notation, with x along a and y in the plane of a and b. e is for a held strain, and d for a free crystal.", "The remaining notes are on the crystal's structure and ground state.", "The gap in r²SCAN+rVV10 is typically 20 to 30% too narrow, by our tests."], "caution": "Some of these results are doubtful; see the notes after them.", "structure": {"cell": {"a": 7.769, "b": 4.151, "c": 8.459, "beta": 95.16}, "sites": [["B", "4c", 0.0019, 0, 0.8536], ["S", "4c", 0.1679, 0.4986, 0.7291], ["O", "2a", 0, 0.8552, 0], ["O", "4c", 0.0361, 0.7659, 0.7253], ["O", "4c", 0.1321, 0.2671, 0.8615], ["O", "4c", 0.166, 0.1614, 0.208], ["O", "4c", 0.1685, 0.3501, 0.5798]], "relaxed_in": "r²SCAN+rVV10", "starting_structure": "a calculated one from the Materials Project"}, "values": {"largest_longitudinal_e_C_per_m2": 0.19, "largest_longitudinal_d_pC_per_N": 2.1, "largest_shear_d_pC_per_N": 3.1, "size_of_hydrostatic_d_pC_per_N": 3.1, "largest_longitudinal_g_mV_m_per_N": 54.3, "largest_thickness_coupling_k2_percent": 0.7, "largest_shear_thickness_coupling_k2_percent": 0.8, "largest_clamped_film_e31f_C_per_m2": 0.12, "largest_harvesting_figure_GPa": 0.3, "e_C_per_m2": {"e14": 0.1, "e16": -0.1, "e21": -0.11, "e22": -0.18, "e23": -0.07, "e25": 0.0, "e34": -0.09, "e36": -0.05}, "d_pC_per_N": {"d14": 2.5, "d16": -1.1, "d21": -0.2, "d22": -1.3, "d23": -1.6, "d25": -0.9, "d34": -3.0, "d36": -1.3}, "elastic_constants_GPa": {"C11": 190, "C12": 35.6, "C13": 17.6, "C22": 140, "C23": 8.2, "C33": 34.4, "C44": 36.6, "C55": 37.7, "C66": 67.3, "C15": 7.7, "C25": -27.8, "C35": -1.6, "C46": -11.9}}, "ground_state": {"method": "r²SCAN+rVV10", "program": "dft", "energy_above_hull_meV_per_atom": 0, "magnetic_order": "none"}, "notes_on_the_results": {"notes": ["The longitudinal e is largest in size along (x, y, z) = (−0.50, 0.82, 0.27), at −0.19 C/m². Of that, −0.14 comes from the electrons with the atoms held, and −0.05 from the atoms' shifts, to which the vibration at 325 cm⁻¹ (94% O, by kinetic energy) gives −0.18.", "A plate's most nearly longitudinal thickness vibration has a coupling k² of up to 0.7%, with the plate's normal along (x, y, z) = (0.27, 0.49, 0.83). Along it, the static permittivity with the cell held is 4.1, and the stiffness against stretching is 56 GPa. A shear thickness vibration's k² is up to 0.8%, with the normal along (x, y, z) = (−0.15, 0.00, 0.99).", "In a film that its substrate holds in the plane, the transverse coefficient e₃₁,f, which is the charge on its faces for a stretch in the plane, is up to 0.12 C/m² in size, with the film's normal along (x, y, z) = (−0.58, 0.39, 0.72). The harvesting figure e₃₁,f²/ε is up to 0.3 GPa, with the normal along (x, y, z) = (−0.51, 0.28, 0.81), where the film's relative permittivity is 4.5.", "In size, the largest longitudinal d is 2.1 pC/N, along (x, y, z) = (0.00, 0.69, 0.73). The largest voltage coefficient g of a plate with electrodes on its faces, which is d over the free crystal's permittivity, both along its normal, is 54.3 mV m/N, along (x, y, z) = (0.00, 0.60, 0.80). The largest shear coefficient of any cut is 3.1 pC/N in size, with the field along (x, y, z) = (−0.28, 0.00, 0.96), and the shear in a plane that contains the field. The hydrostatic coefficient, which is the polarisation that an equal pressure on all sides gives, is 3.1 pC/N in size. For a field along the polar axis, in whichever sense gives the larger result, the least of the three principal strain coefficients is 0.0 pC/N. That is no further from zero than its error of 0.8 pC/N, so its sign isn't settled."]}, "run_times": {"this_property": ["r²SCAN+rVV10 finite-difference Γ-point phonons with their ground state (13 atoms, 72 k-points): 4.7 min on 16 vCPUs (AMD EPYC).", "r²SCAN DFPT permittivity and Born charges with their ground state (13 atoms, 72 k-points): 33 s on 16 vCPUs (AMD EPYC).", "r²SCAN+rVV10 single point with Berry-phase polarisation, 9 runs (13 atoms, 108 k-points): 22 to 52 s each on 4 vCPUs (AMD EPYC), summing to 4.7 min.", "Together these used 1.7 vCPU-hours."]}}